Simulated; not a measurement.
{"formula": "C10H14Cl2F5N3Ti", "space_group": "C2/c", "property": "Bader charges", "method": {"name": "r²SCAN+rVV10, with Bader's analysis of the density", "program": "our DFT code", "known_error": "In our tests on over 100 crystals, our DFT code's and VASP's mean charges of an element differed by 0.01 e in the median, and by about 0.3 e at most, in perchlorates, where our DFT code's match a calculation with all the electrons."}, "notes": ["Sites are numbered by element in the order of the structure's list, and are given only where an element's atoms differ by 0.05 e or more.", "A Bader charge is not an oxidation state: in a salt it's usually smaller, and in an alloy it also counts how the atoms share the space.", "Our own script averages the atoms' charges, and gives any maximum of the density on a bond between two like atoms of a non-metal or metalloid to those atoms.", "The remaining notes are on the crystal's structure and ground state.", "In a crystal of molecules, the gap in r²SCAN+rVV10 was typically 35 to 45% narrower than by G₀W₀ in our tests."], "structure": {"cell": {"a": 15.203, "b": 15.32, "c": 6.617, "beta": 109.07}, "sites": [["N", "4e", 0, 0.1847, 0.25], ["N", "8f", 0.1109, 0.3265, 0.1144], ["H", "8f", 0.063, 0.4538, 0.0153], ["H", "8f", 0.0845, 0.3051, 0.9602], ["H", "8f", 0.1531, 0.447, 0.267], ["H", "8f", 0.1795, 0.4335, 0.0265], ["H", "8f", 0.1872, 0.2104, 0.2141], ["H", "8f", 0.2282, 0.302, 0.3812], ["H", "8f", 0.2494, 0.2952, 0.1345], ["Ti", "4e", 0, 0.2967, 0.25], ["C", "4e", 0, 0.0968, 0.25], ["C", "4e", 0, 0.9113, 0.25], ["C", "8f", 0.0789, 0.0428, 0.8664], ["C", "8f", 0.0785, 0.0475, 0.3658], ["C", "8f", 0.1276, 0.4212, 0.1048], ["C", "8f", 0.1995, 0.2803, 0.2166], ["Cl", "8f", 0.0999, 0.3476, 0.5777], ["F", "4e", 0, 0.8242, 0.25], ["F", "8f", 0.1549, 0.0861, 0.9828], ["F", "8f", 0.1555, 0.0889, 0.4838]], "relaxed_in": "r²SCAN+rVV10", "starting_structure": "a measured one from the Crystallography Open Database"}, "values": {"mean_charges_e": {"N": -1.2, "H": 0.1, "Ti": 2.05, "C": 0.48, "Cl": -0.67, "F": -0.68}, "charges_of_unlike_sites_e": {"N1": -1.28, "N2": -1.16, "H1": 0.04, "H2": 0.42, "H3": 0.05, "H4": 0.04, "H5": 0.06, "H6": 0.06, "H7": 0.03, "C1": 0.66, "C2": 0.63, "C3": 0.62, "C4": 0.59, "C5": 0.28, "C6": 0.29}, "mean_basin_volumes_Å3": {"N": 12.8, "H": 6.0, "Ti": 9.0, "C": 8.1, "Cl": 32.9, "F": 15.7}}, "ground_state": {"method": "r²SCAN+rVV10", "program": "our DFT code", "energy_above_hull_meV_per_atom": 392, "magnetic_order": "none"}, "notes_on_the_results": {"notes": ["The remaining notes are on the crystal's structure and ground state.", "Its volume ends 6% smaller than in the measured structure from which it began. The calculation leaves out thermal and zero-point expansion."]}, "run_times": {"this_property": ["Our DFT code, r²SCAN+rVV10 single point with Bader charges (70 atoms, 75 k-points): 26 s on 16 vCPUs (AMD EPYC)."]}}